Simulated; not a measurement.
{"formula": "PbTbCuSe3", "space_group": "Pnma", "property": "band gap", "method": {"name": "HSE06, without phonons or spin–orbit coupling, but for the values that name the coupling", "program": "Our DFT code (and our DFT code for the ground state's spin–orbit coupling)", "known_error": "In our tests on 56 compounds of Tl, Pb or Bi, HSE06 without spin–orbit coupling missed the measured gap by 0.5 eV on average, and was usually too wide."}, "notes": ["Real 4f levels can lie within the gap, and absorb light below it.", "In our tests on 16 gaps under 4 eV, HSE06 with the coupling was 0.2 eV narrower than measured on average, and it can be 1 eV narrower in an ionic crystal.", "Coordinates of k are in the reciprocal axes of the conventional cell.", "The remaining notes are on the crystal's structure and ground state.", "Tb is calculated as trivalent, with its 4f electrons held in the core, so their moment and levels are left out. Its PAW file is pslibrary's, regenerated with an added f projector that was set by agreement with VASP."], "structure": {"cell": {"a": 10.653, "b": 4.06, "c": 13.563}, "sites": [["Pb", "4c", 0.2207, 0.25, 0.004], ["Tb", "4c", 0.4792, 0.25, 0.2422], ["Cu", "4c", 0.2648, 0.25, 0.7217], ["Se", "4c", 0.0914, 0.25, 0.606], ["Se", "4c", 0.2334, 0.25, 0.3294], ["Se", "4c", 0.4525, 0.25, 0.6155]], "relaxed_in": "r²SCAN", "starting_structure": "a calculated one from the Materials Project"}, "values": {"band_gap_eV": 2.11, "gap_type": "indirect", "valence_top_at": "Γ", "conduction_bottom_at": "zone-boundary point k = (0, 0.5, 0.5)", "least_direct_gap_eV": 2.14, "least_direct_gap_at": "Γ", "band_gap_with_spin_orbit_eV": 1.71, "least_direct_gap_with_spin_orbit_eV": 1.89}, "ground_state": {"method": "r²SCAN", "program": "Our DFT code, and our DFT code for spin–orbit coupling", "energy_above_hull_meV_per_atom": 0, "band_gap_eV": 1.52, "band_gap_with_spin_orbit_eV": 1.12, "magnetic_order_without_4f_moments": "none"}, "notes_on_the_results": {"notes": ["The gap with spin–orbit coupling is HSE06's, less the 0.40 eV that the coupling takes from the gap in r²SCAN on this structure. That is only an estimate. The least direct gap with it is estimated in the same way. HSE06 itself wasn't run with the coupling, which the build that ran it can't add with 4f electrons in the core.", "The remaining notes are on the crystal's structure and ground state.", "The earlier builds can't add it with PAW files that hold 4f electrons in the core. The two runs' gaps are 1.11 eV with the coupling and 1.51 eV without it, and the gap that is given adds that change to the ground state's own."]}, "run_times": {"this_property": ["Our DFT code, HSE06 single point with band energies (24 atoms, 24 k-points, bands at 7 k-points): 8.7 min on 32 vCPUs (AMD EPYC)."]}}